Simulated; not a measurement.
{"formula": "Cd2SnGeP4", "space_group": "I-4", "property": "point defect", "of": {"defect": "Er on Cd's site", "site": ["Cd", "2c", 0, 0.5, 0.25]}, "method": {"name": "r²SCAN supercell at one k-point, searched from several starting structures in PBEsol, corrected for its size, and set against HSE06's band edges, with the 4f electrons of Er held in the core, as many as Er³⁺ has", "program": "VASP 6.6.1, with our DFT code for the band edges and the permittivity, and pydefect 0.10.1 for the correction", "known_error": "This sort of defect wasn't checked systematically, but donors' levels deeper than 0.1 eV were 0.4 eV from measured ones on average, and anion vacancies' 0.6 eV; any level at which the 4f shell of Er gains or loses an electron is missing, and so is any charge that needs one; formation energies were 0.5 eV off for Schottky and Frenkel pairs, nearly all in halides, and a like calculation of neutral oxygen vacancies was 0.8 eV off."}, "notes": ["The 4f electrons of Er are held in the core, so any band edge, level or trapping that they would bring is left out.", "Only the nearest neighbours are listed, so longer bonds may be left out."], "caution": "Some of these results are doubtful; see the notes after them.", "values": {"host_band_gap_eV": 1.4, "stable_charges": [1, 0], "transition_levels": [{"charges": "+1/0", "above_valence_band_eV": 1.39, "below_conduction_band_eV": 0.01, "kind": "shallow donor"}], "formation_energy_with_fermi_level_at_valence_band_top_eV": {"+1": 0.75, "0": 2.13, "-1": 4.07}, "formation_energy_with_fermi_level_in_mid_gap_eV": 1.44, "growth_for_these_energies": {"favours_the_defect": "most", "chemical_potentials_from_elements_at_0_K_eV": {"Er": -3.67, "Cd": -0.54}, "in_equilibrium_with": ["solid CdSnP₂ from the Materials Project", "solid ErP from the Materials Project", "solid SnP from our own calculations"]}}, "structure": {"cell": {"a": 5.845, "c": 11.227}, "sites": [["Cd", "2a", 0, 0, 0], ["Cd", "2c", 0, 0.5, 0.25], ["Sn", "2b", 0, 0, 0.5], ["Ge", "2d", 0, 0.5, 0.75], ["P", "8g", 0.2293, 0.2649, 0.6309]], "relaxed_in": "r²SCAN", "starting_structure": "a calculated one from the Open Quantum Materials Database"}, "ground_state": {"method": "r²SCAN", "program": "our DFT code", "energy_above_hull_meV_per_atom": 4, "magnetic_order": "none"}, "notes_on_the_results": {"notes": ["Charges from +1 to −3 were calculated, in a supercell of 48 atoms whose images lie 10.8 Å apart. There, at one mean-value k-point, away from Γ, VASP relaxed 17 defect structures with PBEsol, and then, with r²SCAN, the best at each charge that the defect held. A relaxation stops, often at its first step in the second functional, once it is predicted to gain under 4 meV more in the first or 8 meV in the second, and that gain is counted. One that runs out of steps may have up to 50 meV left. The size correction (after Kumagai and Oba) uses a static permittivity of 13.4. Of two sites it is on the one that is lowest at a charge of +1, by 0.08 eV in PBEsol. Its other charges were started only there, and on another site its levels may differ.", "Aligned by the mean electrostatic potential, HSE06's valence-band top lies 0.25 eV below r²SCAN's, and its conduction-band bottom 0.13 eV above r²SCAN's, whose gap is 1.01 eV with the supercell's settings. These values leave out spin–orbit coupling, which hardly changes the ground state's gap. Unless it is said below, a deep level stays put while those edges move, so its depth changes by that edge's shift.", "The level (+1/0) is shallow: no deeper state of its electron was found by a search that began in PBEsol, and a hydrogen-like model with a calculated band mass of 0.11 free-electron masses binds it by under 0.01 eV. No negative state was found to be stable in the gap (though the crossing (+1/−1) lies only 0.27 eV inside the conduction band).", "At a charge of +1, it has 4 P at 2.69 Å, where Cd had 4 P at 2.59 Å.", "At a charge of −1 it or the atoms near it can rearrange, but the best such structure that was found misses being stable by 0.54 eV where it comes nearest: it has 4 P at 2.57 to 2.73 Å, where Cd had 4 P at 2.59 Å, and lies 0.7 Å off the site.", "These energies put the crystal 4 meV per atom above its competing phases of other formulas, which is within the functional's error, so it is taken as level with them, which narrows the chemical potentials' range or fixes them.", "With the Fermi level at the valence-band top, the formation energy is 6.23 eV at a charge of −2 and 8.19 eV at −3. By these runs those charges are never stable, and in a larger cell the defect may not keep them.", "The remaining notes are on the crystal's structure and ground state.", "At its size, the gap in r²SCAN is typically 20 to 40% too narrow, by our tests, and can be under half the real one."]}, "run_times": {"this_property": ["Our DFT code, r²SCAN single point (8 atoms, 4×4×4 k-mesh): 6 s on 4 vCPUs (Intel Xeon 6975P-C).", "Our DFT code, HSE06 single point with band energies (8 atoms, 75 k-points, bands at 3 k-points): 63 s on 16 vCPUs (AMD EPYC).", "Our DFT code, r²SCAN single point with band energies (8 atoms, 5×5×5 k-mesh, bands at 4 k-points): 11 s on 4 vCPUs (AMD EPYC).", "Our DFT code, r²SCAN DFPT Γ-point phonons, permittivity and Born charges with their ground state (8 atoms, 128 k-points, further k-points of its own for the field's response): 97 s on 16 vCPUs (AMD EPYC).", "pydefect, finite-size charge corrections, 21 runs: 2 to 3 s each on 4 vCPUs (Intel Xeon), summing to 43 s.", "Its runs, timed or not, include those on the perfect crystal, and any on an element, but not those behind its hull of competing phases."]}}